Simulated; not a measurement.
{"formula": "BaPt2S3", "space_group": "P4_12_12", "property": "point defect", "of": {"defect": "V on Pt's site"}, "method": {"name": "r²SCAN supercell at one k-point, searched from several starting structures in PBEsol, corrected for its size, and set against HSE06's band edges", "program": "VASP 6.6.1, with our DFT code for the band edges and the permittivity, and pydefect 0.10.1 for the correction", "known_error": "Twenty-nine levels of Ti to Cu, nearly all in tetrahedral semiconductors, were 0.2 eV from measured ones on average, but both in gaps of over 3.5 eV were 0.8 too high; formation energies were 0.5 eV off for Schottky and Frenkel pairs, nearly all in halides, and a like calculation of neutral oxygen vacancies was 0.8 eV off."}, "notes": ["Charges from +3 to −1 were calculated, in a supercell of 48 atoms whose images lie 9.6 Å apart. There, at one mean-value k-point, away from Γ, VASP relaxed 31 defect structures with PBEsol, and then, with r²SCAN, the best at each charge that the defect held. A relaxation stops, often at its first step in the second functional, once it is predicted to gain under 4 meV more in the first or 8 meV in the second, and that gain is counted. One that runs out of steps may have up to 50 meV left. The size correction (after Kumagai and Oba) uses a static permittivity of 13.5 to 17.0 by axis.", "The remaining notes are on the crystal's structure and ground state.", "The gap in r²SCAN is typically 20 to 30% too narrow, by our tests."], "caution": "Some of these results are doubtful; see the notes after them.", "values": {"host_band_gap_eV": 2.07, "stable_charges": [2, 1, 0, -1], "further_charges_may_be_stable": true, "transition_levels": [{"charges": "+2/+1", "above_valence_band_eV": 0.27, "below_conduction_band_eV": 1.81}, {"charges": "+1/0", "above_valence_band_eV": 0.68, "below_conduction_band_eV": 1.39}, {"charges": "0/-1", "above_valence_band_eV": 1.83, "below_conduction_band_eV": 0.24}], "formation_energy_with_fermi_level_at_valence_band_top_eV": {"+3": 0.91, "+2": 0.65, "+1": 0.92, "0": 1.59, "-1": 3.43}, "formation_energy_with_fermi_level_in_mid_gap_eV": 1.59, "growth_for_these_energies": {"favours_the_defect": "most", "chemical_potentials_from_elements_at_0_K_eV": {"V": -1.75, "Pt": -0.12}, "in_equilibrium_with": ["solid BaS from the Materials Project", "solid VPt₅ from Alexandria", "solid V₃S₄ from the Materials Project"]}, "unpaired_electrons": {"+2": 1, "+1": 2, "0": 3, "-1": 4}, "capture_of_a_carrier": {"charge_before": 1, "captures": "electron", "zero_phonon_line_eV": 1.39, "relaxation_energy_eV": 0.62, "mean_phonon_energy_meV": 17, "huang_rhys_factor": 35.6, "classical_barrier_to_nonradiative_capture_eV": 0.24, "emission_peak_if_radiative_eV": 0.78, "emission_width_at_300_K_eV": 0.43}}, "structure": {"cell": {"a": 6.815, "c": 12.387}, "sites": [["Ba", "4a", 0.1768, 0.1768, 0], ["Pt", "8b", 0.0062, 0.25, 0.3749], ["S", "4a", 0.7444, 0.7444, 0], ["S", "8b", 0.165, 0.256, 0.7461]], "relaxed_in": "r²SCAN", "starting_structure": "a measured one from the Crystallography Open Database"}, "ground_state": {"method": "r²SCAN", "program": "our DFT code", "energy_above_hull_meV_per_atom": 0, "magnetic_order": "none"}, "notes_on_the_results": {"notes": ["Aligned by the mean electrostatic potential, HSE06's valence-band top lies 0.52 eV below r²SCAN's, and its conduction-band bottom 0.34 eV above r²SCAN's, whose gap is 1.21 eV with the supercell's settings. These values leave out spin–orbit coupling, which narrows the ground state's gap by 0.02 eV. Unless it is said below, a deep level stays put while those edges move, so its depth changes by that edge's shift.", "At a charge of +2, with one unpaired electron and 77% of the atoms' spin on one V, it has 5 S at 2.27 to 2.61 Å, where Pt had 4 S at 2.30 to 2.35 Å, and lies 1.0 Å off the site. At a charge of +1, with two unpaired electrons and 83% of the atoms' spin on one V, it has 4 S at 2.21 to 2.45 Å, where Pt had 4 S at 2.30 to 2.35 Å, and lies 0.3 Å off the site. At a charge of 0, with three unpaired electrons and 88% of the atoms' spin on one V, it has 4 S at 2.35 to 2.40 Å, where Pt had 4 S at 2.30 to 2.35 Å. At a charge of −1, with four unpaired electrons and 82% of the atoms' spin on one V, it has 4 S at 2.35 to 2.41 Å, where Pt had 4 S at 2.30 to 2.35 Å.", "At a charge of +1 the defect can capture an electron from the conduction-band bottom, which frees 1.39 eV. The atoms then move, by 6.6 amu^½ Å in mass-weighted distance, and give 0.62 eV to phonons, so the emission peaks at 0.78 eV. Of that relaxation, 0.12 eV is the correction for the cell's size, mostly for the ions' polarisation beyond it. The motion and its forces are only those within the cell. By the forces that set off that motion, the phonons' mean energy is 17 meV, and so the Huang–Rhys factor is 36. That makes the band 0.24 eV wide at half its height in the cold, and 0.43 eV at 300 K. The two states' parabolas cross 0.24 eV up, which is the classical barrier to capture without light. Any error in HSE06's gap passes into these energies. Stiff modes rule the phonons' mean energy, so the Huang–Rhys factor is a lower bound. This isn't the light of a transition within V's own d or f shells, which wasn't calculated. In our tests in GaN, this method's emission peaks were 0.15 to 0.9 eV too low.", "At a charge of +3 at least one starting structure didn't settle, or rearranged the whole cell, and is left out. Where V has a partly filled d or f shell, its levels are less sure, since r²SCAN misplaces such a shell. At a charge of +3 a state with two unpaired electrons lay lowest in PBEsol, but had some of its charge in a band. So the one that was kept, with no unpaired electrons, may be an excited state, and that charge more stable than it seems. That near the valence-band top, and at so high a charge, (+2/+1) may not lie in the gap at all, given the error of the correction for the cell's size.", "At a charge of +3, where it isn't stable, the last carriers may be the band's own, which only so small a cell holds near the defect. The level (+2/+1) lies inside r²SCAN's own valence band, and would leave the gap if it moved with that edge to HSE06's. The level (0/−1) lies inside r²SCAN's own conduction band, and would leave the gap if it moved with that edge to HSE06's. Only the nearest neighbours are listed, so longer bonds may be left out.", "Another form of this crystal is 4 meV per atom lower, so this one may be unstable to a distortion that this supercell can't hold."]}, "run_times": {"this_property": ["Our DFT code, r²SCAN single point (24 atoms, 16 k-points): 16 s on 4 vCPUs (AMD EPYC).", "Our DFT code, HSE06 single point with band energies (24 atoms, 32 k-points, bands at 3 k-points): 3.0 min on 32 vCPUs (AMD EPYC).", "Our DFT code, r²SCAN single point with band energies (24 atoms, 75 k-points, bands at 4 k-points): 16 s on 16 vCPUs (AMD EPYC).", "Our DFT code, r²SCAN DFPT Γ-point phonons, permittivity and Born charges with their ground state (24 atoms, 36 k-points, further k-points of its own for the field's response): 3.7 min on 16 vCPUs (AMD EPYC).", "pydefect, finite-size charge corrections, 31 runs: 2 to 3 s each on 4 vCPUs, summing to 85 s.", "Its runs, timed or not, include those on the perfect crystal, and any on an element, but not those behind its hull of competing phases."]}}